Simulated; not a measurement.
{"formula": "(O2)FeF6", "space_group": "P-1", "property": "electric field gradients and quadrupole couplings", "method": {"name": "r²SCAN+rVV10", "program": "dft", "known_error": "In our tests on 74 crystals, none a known magnet or with a U, 83 quadrupole couplings lay typically 10% from the measured ones, but small ones can be far off, and in four salts with nearly degenerate d orbitals Fe's Mössbauer splittings were mostly 1.6 to 3 times too large."}, "notes": ["The gradients are for atoms at rest. Vzz is the tensor's principal value of largest size. A coupling is the size of eQVzz/h, for the isotope's tabulated quadrupole moment Q (Stone, IAEA, INDC(NDS)-0833, 2021). A site's number counts its element's sites in the structure's order.", "The gradients are those of the magnetic state, whose order, uneven filling of the orbitals or slight distortion can give a site a gradient or an asymmetry that the structure's symmetry forbids. Where it makes a site's atoms differ, the largest is given. An NQR line leaves out the hyperfine field of that order, which would split it.", "The remaining notes are on the crystal's structure and ground state.", "Without a U, the gap in r²SCAN+rVV10 of a compound with moments on an open d shell can be several times too narrow.", "r²SCAN+rVV10 can choose the wrong magnetic order, or give one to a crystal that really has none."], "caution": "The crystal's structure or ground state is in some doubt; see the notes after the results.", "values": {"sites": {"Fe": {"Vzz_1e21_V_per_m2": -2.32, "asymmetry": 0.22}, "O": {"Vzz_1e21_V_per_m2": -16.6, "asymmetry": 0.33, "Vzz_axis": "at 90° to its shortest bond (to O)", "isotope": "17O", "quadrupole_coupling_size_MHz": 10.2, "highest_NQR_line_MHz": 3.01}, "F1": {"Vzz_1e21_V_per_m2": 17.2, "asymmetry": 0.05}, "F2": {"Vzz_1e21_V_per_m2": 16.3, "asymmetry": 0.42}, "F3": {"Vzz_1e21_V_per_m2": 16.5, "asymmetry": 0.4}}}, "structure": {"cell": {"a": 4.883, "b": 4.933, "c": 4.816, "alpha": 73.91, "beta": 97.71, "gamma": 77.62}, "sites": [["Fe", "1a", 0, 0, 0], ["O", "2i", 0.4841, 0.4155, 0.4443], ["F", "2i", 0.0809, 0.2001, 0.6788], ["F", "2i", 0.3047, 0.0361, 0.2104], ["F", "2i", 0.2091, 0.6743, 0.9726]], "relaxed_in": "r²SCAN+rVV10", "starting_structure": "a calculated one, made by putting other elements into a structure from the Materials Project or the Crystallography Open Database and relaxing it with the learned potential PET-OMat"}, "ground_state": {"method": "r²SCAN+rVV10", "program": "dft", "energy_above_hull_meV_per_atom": 0, "magnetic_order": "antiferromagnetic"}, "notes_on_the_results": {"notes": ["By Löwdin's projections, O's p orbital along the axis of Vzz holds 1.49 electrons, and the two across it 1.17 each on average. These counts move charge from anions to cations, so they compare only between sites with like neighbours, and to about 0.03 electron. In our tests such counts followed large changes of a gradient, but not always those of about 10%.", "The remaining notes are on the crystal's structure and ground state.", "The crystal's relaxation moved far from the starting structure."]}, "run_times": {"this_property": ["r²SCAN+rVV10 single point with electric field gradients (18 atoms, 192 k-points, spin-polarised): 1.9 min on 4 vCPUs (Intel Xeon).", "r²SCAN+rVV10 single point (18 atoms, 192 k-points, spin-polarised): 1.9 min on 4 vCPUs (Intel Xeon).", "Together these used 15 vCPU-minutes."]}}